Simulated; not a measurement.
{"series": "Capture at the (-1/-2) level of defects on a site of O in wurtzite BeO", "what_changes": "the atom that is put in", "about": "These values are gathered from the members' own records, and the series may have further members that aren't given here. A pair of members is compared in the methods that have both. The methods disagree on it if two put it in opposite orders, each by more than any stated margin, and it's otherwise too close to tell if one is within that margin. Signs are counted likewise. A percentage is null where the mean size is within the margin. Agreement between methods doesn't show that they're right.", "quantities": [{"quantity": "the level above the valence band, in eV", "methods_and_checks": ["DFT, in supercells of 120 to 224 sites, with the screened hybrid HSE06, r²SCAN with 1/ε∞ of exact exchange (DD-r²SCAN), the middle-range hybrid HISS and plain r²SCAN. Each has its own band edges and its own curves, along the line between the two charges' minima. A small v is a vacancy. HSE06's levels passed their lab check, missing 55 measured ones, mostly in Si, Ge and GaN, by 0.13 eV on average (10% of the gap), while HISS's and r²SCAN's failed it. HSE06's differences within a host missed by 0.14 eV, nearly their own mean size, its only three in oxides were about 0.4 eV too shallow, and no gate oxide or silicon nitride was checked."], "members": [{"member": "v_O", "note": "-1 is never the stable charge. Its own record has further notes.", "HSE06": 8.22, "DD-r²SCAN": 9.63, "HISS": 9.03, "r²SCAN": 7.58}, {"member": "F_O", "note": "-2 is never the stable charge. It's outside the gap in r²SCAN.", "HSE06": 9.39, "DD-r²SCAN": 10.65, "HISS": 10.18, "r²SCAN": 8.58}], "agreement": {"margin": 0.03, "all methods": {"on_each_member's_sign": {"agree": 2, "disagree": 0}, "on_each_pair's_order": {"agree": 1, "disagree": 0}}, "DD-r²SCAN against HSE06": {"on_each_member's_sign": {"agree": 2, "disagree": 0}, "on_each_pair's_order": {"agree": 1, "disagree": 0}, "mean_difference": 1.33, "mean_absolute_difference_as_percent_of_the_mean_size": 15.2, "mean_absolute_difference_in_changes_between_members_as_percent_of_their_mean_size": 12.8}, "HISS against HSE06": {"on_each_member's_sign": {"agree": 2, "disagree": 0}, "on_each_pair's_order": {"agree": 1, "disagree": 0}, "mean_difference": 0.8, "mean_absolute_difference_as_percent_of_the_mean_size": 9.1, "mean_absolute_difference_in_changes_between_members_as_percent_of_their_mean_size": 1.7}, "r²SCAN against HSE06": {"on_each_member's_sign": {"agree": 2, "disagree": 0}, "on_each_pair's_order": {"agree": 1, "disagree": 0}, "mean_difference": -0.725, "mean_absolute_difference_as_percent_of_the_mean_size": 8.2, "mean_absolute_difference_in_changes_between_members_as_percent_of_their_mean_size": 14.5}}}, {"quantity": "the mean of the two charges' relaxation energies, in eV", "methods_and_checks": ["DFT, in supercells of 120 to 224 sites, with the screened hybrid HSE06, r²SCAN with 1/ε∞ of exact exchange (DD-r²SCAN), the middle-range hybrid HISS and plain r²SCAN. Each has its own band edges and its own curves, along the line between the two charges' minima. A small v is a vacancy. These missed their lab check: 20 in HSE06, mostly in GaN, were too large by 0.17 eV on average (53% of their mean), as an offset and not a factor, though changes within a host were good to 28%."], "members": [{"member": "v_O", "note": "-1 is never the stable charge. Its own record has further notes.", "HSE06": 1.97, "DD-r²SCAN": 2.11, "HISS": 2.12, "r²SCAN": 1.93}, {"member": "F_O", "note": "-2 is never the stable charge. HSE06's and r²SCAN's rest on an extended curve.", "HSE06": 1.8, "DD-r²SCAN": 1.89, "HISS": 1.89, "r²SCAN": 1.73}], "agreement": {"margin": 0.03, "all methods": {"on_each_member's_sign": {"agree": 2, "disagree": 0}, "on_each_pair's_order": {"agree": 1, "disagree": 0}}, "DD-r²SCAN against HSE06": {"on_each_member's_sign": {"agree": 2, "disagree": 0}, "on_each_pair's_order": {"agree": 1, "disagree": 0}, "mean_difference": 0.115, "mean_absolute_difference_as_percent_of_the_mean_size": 6.1, "mean_absolute_difference_in_changes_between_members_as_percent_of_their_mean_size": 29.4}, "HISS against HSE06": {"on_each_member's_sign": {"agree": 2, "disagree": 0}, "on_each_pair's_order": {"agree": 1, "disagree": 0}, "mean_difference": 0.12, "mean_absolute_difference_as_percent_of_the_mean_size": 6.4, "mean_absolute_difference_in_changes_between_members_as_percent_of_their_mean_size": 35.3}, "r²SCAN against HSE06": {"on_each_member's_sign": {"agree": 2, "disagree": 0}, "on_each_pair's_order": {"agree": 1, "disagree": 0}, "mean_difference": -0.055, "mean_absolute_difference_as_percent_of_the_mean_size": 2.9, "mean_absolute_difference_in_changes_between_members_as_percent_of_their_mean_size": 17.6}}}, {"quantity": "the classical barrier to capturing an electron, in eV, where the level is in the gap and the curves give one under 2.5", "methods_and_checks": ["DFT, in supercells of 120 to 224 sites, with the screened hybrid HSE06, r²SCAN with 1/ε∞ of exact exchange (DD-r²SCAN), the middle-range hybrid HISS and plain r²SCAN. Each has its own band edges and its own curves, along the line between the two charges' minima. A small v is a vacancy. These missed their lab check: half of 16 in HSE06 were 0.12 to 2.3 eV where the measured activation energy is under 0.09, so a high one doesn't show that the real capture is slow."], "members": [{"member": "v_O", "note": "-1 is never the stable charge. Its own record has further notes.", "DD-r²SCAN": 0.01, "HISS": 0.08}, {"member": "F_O", "note": "-2 is never the stable charge."}]}]}